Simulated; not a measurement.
{"formula": "LiBa2Al(CN2)4", "space_group": "P2_12_12_1", "property": "band gap", "method": {"name": "HSE06, without phonons or spin–orbit coupling, but for the values that name the coupling", "program": "dft", "known_error": "In our tests on crystals other than halides to which it gave 4 to 6 eV, HSE06 missed 14 measured band gaps by 0.4 eV on average, nearly always too narrow, and 28 edges of absorption by as much, either way."}, "notes": ["HSE06's band edges were sought on its k-mesh, at points where the ground state's bands lie at or near their edges, and where its own levels pointed to a narrower gap. So a place that symmetry doesn't fix is usually taken from those bands, and is only rough.", "Coordinates of k are in the reciprocal axes of the conventional cell."], "structure": {"cell": {"a": 6.89, "b": 11.814, "c": 11.886}, "sites": [["Li", "4a", 0.034, 0.1261, 0.1696], ["Ba", "4a", 0.2055, 0.8773, 0.4134], ["Ba", "4a", 0.2139, 0.3794, 0.5936], ["Al", "4a", 0.0274, 0.6222, 0.8331], ["C", "4a", 0.1606, 0.4182, 0.8768], ["C", "4a", 0.1597, 0.9236, 0.1107], ["C", "4a", 0.2206, 0.672, 0.6417], ["C", "4a", 0.2344, 0.1802, 0.3645], ["N", "4a", 0.0593, 0.989, 0.0589], ["N", "4a", 0.0744, 0.4978, 0.9246], ["N", "4a", 0.1081, 0.6014, 0.6857], ["N", "4a", 0.1209, 0.1071, 0.3377], ["N", "4a", 0.1459, 0.7471, 0.8958], ["N", "4a", 0.169, 0.2624, 0.0978], ["N", "4a", 0.2378, 0.1438, 0.6656], ["N", "4a", 0.2425, 0.3418, 0.8296]], "relaxed_in": "r²SCAN", "starting_structure": "a calculated one from the Materials Project"}, "values": {"band_gap_eV": 5.44, "gap_type": "indirect", "valence_top_at": "near k = (0.44, 0.04, 0.03)", "conduction_bottom_at": "Γ", "least_direct_gap_eV": 5.57, "least_direct_gap_at": "Γ", "band_gap_with_spin_orbit_eV": 5.44}, "ground_state": {"method": "r²SCAN", "program": "dft", "energy_above_hull_meV_per_atom": 0, "band_gap_eV": 4.59, "magnetic_order": "none"}, "notes_on_the_results": {"notes": ["Spin–orbit coupling doesn't change the gap in r²SCAN on this structure, and so is taken not to change HSE06's."]}, "run_times": {"this_property": ["HSE06 single point with band energies (64 atoms, 8 k-points, bands at 5 k-points): 73 s on 32 vCPUs (AMD EPYC).", "r²SCAN+SOC single point with band energies (64 atoms, 12 k-points, with a search for the band edges over many further k-points): 11 min on 16 vCPUs (AMD EPYC).", "Together these used 3.5 vCPU-hours.", "Of these, the runs added for a study of the band edges with spin–orbit coupling (methods run: r²SCAN+SOC) used 2.8 vCPU-hours.", "A calculation may also rest on runs that weren't added for it."]}}